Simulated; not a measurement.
{"formula": "YAl3(BO3)4", "space_group": "R32", "property": "relaxed structure and ground state", "method": {"name": "r²SCAN", "program": "VASP 6.6.1", "in_general": "The crystal is relaxed with density functional theory in VASP, a plane-wave PAW code, using r²SCAN, a meta-GGA functional, with spin. DFT starts from a learned potential's guess (PET-MAD or PET-OMat) where that lies near the starting structure, and from the starting structure too where the guess goes far. A few collinear magnetic orders are tried wherever a moment survives, and the relaxation keeps the starting symmetry unless such an order lowers it. All this is at 0 K, for perfectly ordered crystals, without zero-point energy, spin–orbit coupling, a Hubbard U or long-range dispersion forces. VASP gives the energies, forces and stresses, and our own optimiser moves the atoms and the cell, with the stress corrected for the finite cutoff."}, "structure": {"cell": {"a": 9.281, "c": 7.222}, "sites": [["Y", "3a", 0, 0, 0], ["Al", "9d", 0.4441, 0, 0], ["B", "3b", 0, 0, 0.5], ["B", "9e", 0.5571, 0, 0.5], ["O", "9e", 0.1488, 0, 0.5], ["O", "9e", 0.4086, 0, 0.5], ["O", "18f", 0.0331, 0.816, 0.1881]], "relaxed_in": "r²SCAN", "starting_structure": "a calculated one from the Materials Project", "before_relaxation": {"space_group": "R32", "cell": {"a": 9.365, "c": 7.312}, "sites": [["Y", "3a", 0, 0, 0], ["Al", "9d", 0.4448, 0, 0], ["B", "3b", 0, 0, 0.5], ["B", "9e", 0.5565, 0, 0.5], ["O", "9e", 0.1486, 0, 0.5], ["O", "9e", 0.4082, 0, 0.5], ["O", "18f", 0.0324, 0.8159, 0.1882]]}}, "values": {"volume_Å3_per_atom": 8.98, "density_g_per_cm3": 3.75, "formation_energy_eV_per_atom": -3.086, "cohesive_energy_eV_per_atom": 6.75, "band_gap_eV": 6.11, "least_direct_gap_eV": 6.17, "magnetic_order": "none"}, "notes_on_the_results": {"notes": ["Relaxed YAl₃(BO₃)₄: space group R32, 20 atoms in the primitive cell, 8.98 Å³ per atom, 3.75 g/cm³", "Neighbours: Y has 6 O at 2.32 Å [distorted YO₆ trigonal prism; 6 more O at 3.06 Å]. Al has 6 O (2 at 1.86, 2 at 1.92 and 2 at 1.93 Å) [AlO₆ octahedron, angles 78 to 98°]. B1 and B2 have 3 O at 1.37 to 1.38 Å. O1 and O2 have 1 B at 1.38 Å and 2 Al at 1.92 to 1.93 Å. O3 has 1 B at 1.37 Å, 1 Al at 1.86 Å (B–O–Al 134°) and 1 Y at 2.32 Å. The shortest Al–Al distance is 2.99 Å and Y–Al 3.64 Å.", "Formation energy: −3.086 eV per atom, from hcp Y (space group P6_3/mmc, ferromagnetic in r²SCAN, unlike the real metal; the moments lower it by about 40 meV per atom), fcc Al (space group Fm-3m), α-rhombohedral B (space group R-3m) and O₂ molecules.", "Magnetism: no moments survive from a start with parallel spins.", "Band gap (r²SCAN): 6.11 eV, indirect, from the zone-boundary point k = (0, 1, 0.5) to a point near k = (0.04, 0, 0.55). The least direct gap is 6.17 eV, at a point near k = (0.25, 0, 0.55). Here k is in the reciprocal axes of the conventional cell."]}, "run_times": {"this_calculation": ["VASP, r²SCAN single point, 2 runs (20 atoms): 3.4 min (5×5×5 k-mesh) and 3.6 min (3×3×3 k-mesh, spin-polarised, light settings) on 4 vCPUs (AMD EPYC).", "The learned potential PET-OMat, finite-difference Hessian to precondition DFT's relaxation (20 atoms): 10 s on 4 vCPUs (Intel Xeon).", "VASP, r²SCAN relaxation (20 atoms, 3×3×3 k-mesh, 2 steps): 3.1 min on 4 vCPUs (AMD EPYC).", "VASP, r²SCAN single point with band energies (20 atoms, 4×4×4 k-mesh, bands at 134 k-points): 17 min on 4 vCPUs (AMD EPYC).", "Together these used 1.8 vCPU-hours."]}}